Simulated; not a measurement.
{"material": "amorphous SiO₂/largely crystalline HfO₂ with an oxide layer of Tl", "family": "dipole layers between amorphous silica and largely crystalline hafnia", "design": {"dopant": "Tl", "codopant": null, "share": 50}, "added_cations_1e14_per_cm2": {"Tl": 7.26}, "method": "Learned potentials made this structure. NEP89 quenched the two films, and PET-MAD relaxed them, and then, with every mass set to 25 u, melted the middle of the stack at 5000 K, held it at 3200 K for 4.5 ps, cooled it to 1400 K in 9 ps and then to 100 K, and relaxed it. r²SCAN at 500 eV (PAW, Γ point, dipole correction) then relaxed it for up to 12 steps, towards 0.12 eV/Å. Atoms tagged 0 stayed where the potentials put them, and those tagged 2 moved as one body. The undoped stacks' and crystalline oxides' values were calculated beforehand in the DFT code, with the same PAW files. A threshold shift is the vacuum step of a blank, which is the same stack with a layer of HfO₂, less this stack's.", "check_against_measurements": "This method missed its check: for six elements, differences between mean shifts were 0.32 V off, where 0.25 was allowed and predicting no change gives 0.44. That supports a large change's direction, and not its size. The other quantities are unchecked. No measured shift was compared for Tl.", "limits": "There is no silicon channel, gate metal or fixed charge, and the layer was put at the interface by hand. The potentials have no explicit long-range electrostatics. PET-MAD's energies favour large dipoles more than r²SCAN's do, so it probably exaggerates differences between layers. The slab's free faces can set its gap. The melt's height is fixed by an assumed volume for each oxide, which the added thickness mostly repeats.", "note": "This is one small glass. Its step scatters from glass to glass by 0.6 to 1.2 V, depending on the layer, so only the mean of many is a prediction. A state's shares are as the DFT code divides it among the atoms, and another division would give other shares.", "zero_of_the_shifts": "The blank only adds HfO₂ to HfO₂, which should shift nothing, yet its vacuum step lies 0.26 ± 0.05 V from that of the stack with no layer, for an unknown cause. So the zero of these shifts is unsure by about that much, and those from the blank were mostly more negative than the measured ones.", "threshold_shift_of_all_cells_V": {"mean": -1.111, "standard_error": 0.082, "cells": 122, "mean_from_the_stack_with_no_layer": -0.859}, "r2SCAN": {"vacuum_step_hafnia_less_silica_eV": 0.196, "slab_gap_eV": 3.005, "highest_filled_state_shares": {"O": 0.62, "Si": 0.0, "Hf": 0.04, "Tl": 0.34}, "lowest_empty_state_shares": {"O": 0.34, "Si": 0.04, "Hf": 0.02, "Tl": 0.6}, "threshold_shift_V": -1.491, "largest_force_left_eV_per_angstrom": 0.085, "dopants": {"Tl": {"effective_coordination_number": 3.34, "oxygen_bond_angstrom": 2.583, "share_of_its_oxygens_on_Si": 0.39, "share_of_its_oxygens_on_Hf": 0.65}}, "Si_O_Si_bridges": 46, "oxygens_on_one_Si": 4, "O_O_bonds": 0}, "structure_from_the_learned_potentials": {"cell_angstrom": [10.5, 10.5, 29.0], "elements": "O O Si O O O O Si O O O Si O O O Si O Si Si O O O O O O O Si O Si Si O O O Si O O Si O Si O Si O O O O Si O O Si O Si O O O O Si O O Si O O Si Si O O Si Si O Si Si O O O O Hf O O O O O O O O O Hf Hf O Hf Hf O O Hf O Hf O O O Hf O Hf Hf O O O O O O Hf Hf O O O Hf Hf O O Hf O Hf O O Hf O O O Hf O O O O Hf Hf O Hf O O O Hf O O O O Hf Hf Tl O O Tl Tl Tl Tl O O Tl Tl Tl", "tags": "100010011000011001001011001001101010111110011001111100111000010011110011221211122212221211122112112121212221221112121211222212211112221121112121111111111111", "positions_angstrom": [[7.054, 6.64, 11.574], [10.329, 9.98, 5.423], [3.38, 1.358, 6.126], [6.757, 5.049, 8.32], [8.765, 9.771, 9.024], [6.169, 8.656, 5.623], [4.841, 9.188, 7.805], [3.701, 9.356, 12.312], [5.225, 5.327, 12.695], [3.032, 5.545, 5.198], [8.821, 7.913, 5.499], [7.364, 7.682, 6.166], [7.902, 3.769, 6.351], [8.799, 7.415, 10.041], [3.29, 2.168, 10.381], [0.332, 0.782, 6.241], [10.494, 8.426, 7.531], [4.257, 2.046, 9.098], [10.331, 9.633, 8.62], [9.469, 2.91, 8.347], [8.86, 4.875, 10.083], [4.723, 3.605, 8.947], [5.005, 6.01, 10.139], [5.369, 0.86, 9.356], [10.488, 4.592, 6.643], [1.016, 7.548, 5.232], [9.998, 3.842, 9.593], [3.54, 8.05, 5.86], [9.413, 3.357, 6.786], [5.433, 6.578, 11.646], [10.051, 3.187, 13.235], [0.295, 0.471, 7.845], [0.076, 2.91, 10.751], [10.304, 8.426, 5.901], [4.589, 7.821, 12.171], [1.853, 0.997, 5.806], [0.633, 9.7, 11.659], [9.263, 5.666, 12.42], [3.53, 2.041, 11.986], [7.416, 3.793, 13.182], [0.586, 2.418, 12.205], [9.912, 2.078, 5.919], [6.963, 6.157, 5.862], [6.459, 3.947, 10.798], [0.799, 4.729, 9.112], [3.625, 4.202, 5.964], [1.872, 6.428, 7.363], [2.057, 9.051, 12.162], [7.85, 8.439, 9.196], [3.942, 9.369, 10.412], [5.751, 4.67, 9.527], [0.505, 0.8, 12.11], [3.558, 1.579, 7.733], [3.666, 2.724, 5.274], [4.868, 2.801, 12.564], [5.098, 9.726, 9.354], [3.82, 0.518, 12.289], [4.324, 0.111, 5.659], [2.386, 6.914, 5.879], [5.187, 4.408, 6.331], [7.48, 7.823, 7.766], [8.524, 6.156, 11.049], [4.714, 9.126, 6.204], [2.556, 3.998, 7.187], [0.716, 9.531, 9.979], [8.944, 4.412, 13.458], [6.01, 3.922, 12.37], [2.149, 2.713, 12.593], [6.7, 4.818, 6.708], [1.29, 4.928, 7.599], [9.003, 5.013, 14.943], [6.48, 8.977, 9.885], [6.372, 5.581, 23.738], [1.122, 8.335, 21.977], [1.042, 0.369, 19.527], [1.114, 5.607, 21.786], [2.92, 9.67, 20.113], [3.04, 8.681, 16.49], [8.177, 9.704, 18.133], [4.626, 8.336, 21.966], [4.624, 0.361, 21.781], [6.372, 0.33, 23.733], [4.945, 7.293, 18.622], [2.869, 5.582, 23.732], [9.874, 9.454, 22.275], [8.12, 1.618, 23.37], [2.809, 4.435, 20.204], [8.121, 6.866, 23.368], [9.75, 8.17, 18.568], [6.776, 7.065, 16.287], [7.858, 7.18, 18.612], [4.622, 1.619, 23.364], [4.62, 3.085, 21.975], [4.865, 0.549, 19.737], [6.337, 4.79, 20.096], [9.872, 8.019, 23.802], [6.396, 9.608, 20.132], [8.147, 0.478, 19.685], [6.37, 8.022, 23.789], [3.108, 8.438, 18.492], [4.622, 6.871, 23.359], [3.776, 1.542, 16.291], [6.37, 2.772, 23.799], [6.495, 1.613, 19.272], [1.118, 3.082, 21.975], [9.869, 5.577, 23.738], [8.128, 8.331, 21.977], [8.252, 5.478, 19.681], [9.867, 4.201, 22.268], [9.868, 2.77, 23.795], [10.351, 6.141, 17.783], [9.824, 4.26, 20.136], [6.447, 8.545, 17.842], [2.868, 4.203, 22.268], [4.354, 4.152, 17.947], [2.875, 8.021, 23.789], [8.542, 6.139, 16.588], [9.875, 0.329, 23.747], [2.898, 2.628, 17.8], [9.988, 6.837, 20.054], [2.869, 2.771, 23.795], [2.875, 9.454, 22.264], [8.127, 0.356, 21.79], [4.623, 5.606, 21.782], [9.858, 9.615, 20.155], [1.12, 1.618, 23.367], [2.876, 0.33, 23.731], [3.23, 1.708, 19.505], [1.414, 4.007, 17.894], [1.409, 1.183, 17.742], [4.45, 5.416, 19.48], [6.372, 4.203, 22.269], [8.118, 3.078, 21.975], [1.119, 6.868, 23.366], [8.055, 4.642, 17.834], [4.682, 9.882, 18.092], [8.119, 5.606, 21.786], [0.97, 5.358, 19.525], [9.826, 1.51, 19.4], [2.528, 6.62, 18.993], [1.117, 0.36, 21.786], [9.432, 7.998, 16.418], [6.378, 9.454, 22.264], [4.24, 10.145, 15.824], [2.337, 7.256, 10.07], [6.103, 9.592, 16.077], [3.99, 9.366, 13.973], [4.57, 6.648, 15.204], [8.106, 0.168, 11.887], [7.863, 8.76, 14.582], [1.451, 5.682, 16.049], [9.815, 9.032, 12.201], [1.077, 9.109, 18.337], [6.391, 2.952, 16.977], [0.724, 9.87, 15.79], [9.88, 2.646, 17.197]]}, "structure_after_r2SCAN": {"cell_angstrom": [10.5, 10.5, 29.0], "elements": "O O Si O O O O Si O O O Si O O O Si O Si Si O O O O O O O Si O Si Si O O O Si O O Si O Si O Si O O O O Si O O Si O Si O O O O Si O O Si O O Si Si O O Si Si O Si Si O O O O Hf O O O O O O O O O Hf Hf O Hf Hf O O Hf O Hf O O O Hf O Hf Hf O O O O O O Hf Hf O O O Hf Hf O O Hf O Hf O O Hf O O O Hf O O O O Hf Hf O Hf O O O Hf O O O O Hf Hf Tl O O Tl Tl Tl Tl O O Tl Tl Tl", "tags": "100010011000011001001011001001101010111110011001111100111000010011110011221211122212221211122112112121212221221112121211222212211112221121112121111111111111", "positions_angstrom": [[7.079, 6.578, 11.667], [10.329, 9.98, 5.423], [3.38, 1.358, 6.126], [6.757, 5.049, 8.32], [8.776, 9.724, 9.046], [6.169, 8.656, 5.623], [4.841, 9.188, 7.805], [3.654, 9.204, 12.441], [5.209, 5.234, 12.694], [3.032, 5.545, 5.198], [8.821, 7.913, 5.499], [7.364, 7.682, 6.166], [7.902, 3.769, 6.351], [8.738, 7.304, 10.041], [3.338, 2.023, 10.387], [0.332, 0.782, 6.241], [10.494, 8.426, 7.531], [4.296, 2.017, 9.092], [10.331, 9.633, 8.62], [9.469, 2.91, 8.347], [8.918, 4.786, 10.162], [4.723, 3.605, 8.947], [5.062, 5.998, 10.168], [5.417, 0.839, 9.317], [10.488, 4.592, 6.643], [1.016, 7.548, 5.232], [10.049, 3.78, 9.604], [3.54, 8.05, 5.86], [9.413, 3.357, 6.786], [5.459, 6.519, 11.702], [9.985, 2.914, 13.054], [0.295, 0.471, 7.845], [0.209, 2.756, 10.635], [10.304, 8.426, 5.901], [4.641, 7.809, 12.15], [1.853, 0.997, 5.806], [0.6, 9.49, 11.627], [9.205, 5.483, 12.505], [3.547, 1.836, 11.988], [7.351, 3.581, 13.126], [0.572, 2.171, 12.096], [9.912, 2.078, 5.919], [6.963, 6.157, 5.862], [6.447, 3.886, 10.78], [0.809, 4.711, 9.107], [3.625, 4.202, 5.964], [1.872, 6.428, 7.363], [2.052, 8.914, 12.12], [7.85, 8.401, 9.217], [3.907, 9.314, 10.32], [5.762, 4.656, 9.532], [0.38, 0.573, 12.04], [3.558, 1.579, 7.733], [3.666, 2.724, 5.274], [4.823, 2.695, 12.548], [5.106, 9.701, 9.353], [3.926, 0.333, 12.347], [4.324, 0.111, 5.659], [2.386, 6.914, 5.879], [5.187, 4.408, 6.331], [7.48, 7.823, 7.766], [8.537, 6.076, 11.118], [4.714, 9.126, 6.204], [2.556, 3.998, 7.187], [0.717, 9.421, 9.954], [8.901, 4.104, 13.375], [5.958, 3.815, 12.336], [2.119, 2.41, 12.575], [6.7, 4.818, 6.708], [1.29, 4.928, 7.599], [9.017, 4.397, 14.929], [6.481, 8.941, 9.893], [6.078, 4.237, 23.73], [0.828, 6.991, 21.969], [0.805, -0.821, 19.552], [0.82, 4.263, 21.778], [2.639, 8.334, 20.126], [2.821, 7.536, 16.439], [7.906, 8.541, 18.186], [4.332, 6.993, 21.957], [4.33, -0.982, 21.772], [6.078, -1.013, 23.725], [4.658, 6.023, 18.536], [2.576, 4.238, 23.724], [9.581, 8.111, 22.267], [7.826, 0.274, 23.362], [2.533, 3.042, 20.094], [7.827, 5.522, 23.359], [9.485, 7.027, 18.631], [6.547, 6.053, 16.276], [7.585, 6.007, 18.641], [4.328, 0.275, 23.356], [4.327, 1.741, 21.967], [4.515, -0.702, 19.777], [6.054, 3.541, 20.075], [9.578, 6.675, 23.794], [6.077, 8.321, 20.102], [7.866, -0.703, 19.726], [6.076, 6.678, 23.781], [2.783, 7.187, 18.465], [4.328, 5.528, 23.351], [3.664, 0.473, 16.802], [6.076, 1.428, 23.791], [6.148, 0.367, 19.34], [0.824, 1.738, 21.966], [9.575, 4.234, 23.73], [7.834, 6.988, 21.969], [7.954, 4.247, 19.672], [9.573, 2.857, 22.259], [9.574, 1.426, 23.787], [10.15, 5.081, 17.772], [9.528, 3.023, 20.113], [6.165, 7.422, 17.959], [2.574, 2.859, 22.259], [4.106, 3.055, 17.956], [2.581, 6.677, 23.78], [8.3, 5.119, 16.655], [9.581, -1.015, 23.738], [2.579, 1.597, 18.178], [9.676, 5.604, 20.072], [2.575, 1.427, 23.786], [2.581, 8.11, 22.256], [7.833, -0.988, 21.781], [4.329, 4.262, 21.774], [9.572, 8.392, 20.183], [0.826, 0.274, 23.358], [2.582, -1.014, 23.723], [2.79, 0.373, 19.752], [1.055, 2.88, 17.888], [1.163, 0.107, 17.827], [4.174, 4.239, 19.536], [6.078, 2.859, 22.261], [7.824, 1.734, 21.967], [0.825, 5.524, 23.358], [7.845, 3.52, 17.772], [4.343, 8.606, 18.176], [7.825, 4.262, 21.778], [0.645, 4.172, 19.517], [9.541, 0.286, 19.418], [2.281, 5.407, 19.172], [0.823, -0.984, 21.778], [9.176, 6.986, 16.498], [6.084, 8.11, 22.256], [3.996, 9.154, 16.045], [2.482, 7.26, 10.011], [5.868, 8.608, 16.242], [3.768, 9.11, 14.078], [4.445, 5.0, 15.805], [8.007, -0.374, 12.437], [7.633, 7.902, 14.812], [1.12, 4.474, 15.948], [9.865, 8.692, 12.191], [0.814, 7.955, 18.317], [6.061, 1.698, 17.01], [0.503, 8.633, 15.752], [9.629, 1.395, 17.152]]}, "run_times": ["melt and quench of 2 cells with the learned potential PET-MAD, 64 runs (156 atoms): 1,839 to 5,260 s each on 4 vCPUs (AMD EPYC, Intel Xeon).", "r²SCAN relaxation, 122 runs (156 atoms): 89 to 1,435 s each on 16 vCPUs (AMD EPYC, Intel Xeon).", "HSE06 single point, 4 runs (156 atoms): 441 to 870 s each on 16 vCPUs (AMD EPYC, Intel Xeon)."]}